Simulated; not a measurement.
{"material": "amorphous SiO₂/largely crystalline HfO₂ with an oxide layer of 50% Ge and 50% Pm", "family": "dipole layers between amorphous silica and largely crystalline hafnia", "design": {"dopant": "Pm", "codopant": "Ge", "share": 50}, "added_cations_1e14_per_cm2": {"Ge": 3.63, "Pm": 3.63}, "method": "Learned potentials made this structure. NEP89 quenched the two films, and PET-MAD relaxed them, and then, with every mass set to 25 u, melted the middle of the stack at 5000 K, held it at 3200 K for 4.5 ps, cooled it to 1400 K in 9 ps and then to 100 K, and relaxed it. r²SCAN in our DFT code at 500 eV (PAW, Γ point, dipole correction) then relaxed it for up to 12 steps, towards 0.12 eV/Å. Atoms tagged 0 stayed where the potentials put them, and those tagged 2 moved as one body. The undoped stacks' and crystalline oxides' values were calculated beforehand in our DFT code, with the same PAW files. A threshold shift is the vacuum step of a blank, which is the same stack with a layer of HfO₂, less this stack's. The learned potential is poor for open 4f shells, so it melted La in place of Pm, and only the DFT relaxation tells the two apart. There Pm is trivalent, with its 4f electrons held in the core, so their levels are left out of the gap.", "check_against_measurements": "This method missed its check: for six elements, differences between mean shifts were 0.32 V off, where 0.25 was allowed and predicting no change gives 0.44. That supports a large change's direction, and not its size. The other quantities are unchecked. No measured shift was compared for Ge. No measured shift was compared for Pm.", "limits": "There is no silicon channel, gate metal or fixed charge, and the layer was put at the interface by hand. The potentials have no explicit long-range electrostatics. PET-MAD's energies favour large dipoles more than r²SCAN's do, so it probably exaggerates differences between layers. The slab's free faces can set its gap. The melt's height is fixed by an assumed volume for each oxide, which the added thickness mostly repeats.", "note": "This is one small glass. Its step scatters from glass to glass by 0.6 to 1.2 V, depending on the layer, so only the mean of many is a prediction. A state's shares are as our DFT code divides it among the atoms, and another division would give other shares.", "caution": "Some of these results are doubtful; see the notes after them.", "zero_of_the_shifts": "The blank only adds HfO₂ to HfO₂, which should shift nothing, yet its vacuum step lies 0.26 ± 0.05 V from that of the stack with no layer, for an unknown cause. So the zero of these shifts is unsure by about that much, and those from the blank were mostly more negative than the measured ones. This layer's mean shift is negative from the blank and positive from the stack with no layer, so the calculation doesn't show which way it moves a threshold.", "threshold_shift_of_all_cells_V": {"mean": -0.233, "standard_error": 0.072, "cells": 126, "mean_from_the_stack_with_no_layer": 0.036}, "r2SCAN": {"vacuum_step_hafnia_less_silica_eV": -0.942, "slab_gap_eV": 4.205, "highest_filled_state_shares": {"Si": 0.0, "O": 0.95, "Hf": 0.05, "Pm": 0.0, "Ge": 0.0}, "lowest_empty_state_shares": {"Si": 0.02, "O": 0.57, "Hf": 0.23, "Pm": 0.05, "Ge": 0.12}, "threshold_shift_V": -0.842, "largest_force_left_eV_per_angstrom": 0.115, "dopants": {"Ge": {"effective_coordination_number": 3.95, "oxygen_bond_angstrom": 1.759, "share_of_its_oxygens_on_Si": 0.19, "share_of_its_oxygens_on_Hf": 0.62}, "Pm": {"effective_coordination_number": 5.63, "oxygen_bond_angstrom": 2.385, "share_of_its_oxygens_on_Si": 0.38, "share_of_its_oxygens_on_Hf": 0.57}}, "Si_O_Si_bridges": 42, "oxygens_on_one_Si": 13, "O_O_bonds": 0}, "structure_from_the_learned_potentials": {"cell_angstrom": [10.5, 10.5, 29.0], "elements": "Si Si Si O O Si O Si O O O O O Si O Si O Si O O O Si O O Si O O O O O Si Si Si O Si Si O Si O O O O Si O Si O O O O O Si Si O O O Si Si O O O Si O O Si O O O O O O O O O O Hf O Hf Hf Hf O O Hf O O O O O O Hf Hf O Hf Hf O O Hf Hf O O Hf Hf Hf O O O Hf O Hf O Hf Hf O O O O O Hf O O Hf O O O O O O O O O O Hf O O O O O Hf O O Hf O O O Hf O O O Pm Ge O O Pm O Pm O O O O Ge Ge Ge Pm O O O O", "tags": "0111111110000101010111011111001000110011111001111100000000010000100101112111222211211221122121221212212121112212111211221111212112112221212222211111111111111111111111", "positions_angstrom": [[6.223, 4.49, 6.379], [6.381, 4.259, 9.514], [8.719, 2.505, 10.218], [1.712, 1.202, 11.391], [9.157, 6.905, 12.781], [1.973, 5.577, 9.954], [0.961, 5.11, 8.832], [4.405, 9.906, 19.134], [1.366, 5.258, 11.418], [4.187, 0.811, 5.728], [7.568, 8.087, 5.83], [6.368, 3.982, 7.907], [7.666, 4.291, 5.631], [4.926, 7.487, 12.486], [9.73, 7.758, 7.311], [1.804, 4.353, 12.698], [4.166, 2.169, 7.923], [7.909, 0.215, 11.89], [9.373, 4.705, 7.566], [8.752, 1.599, 11.551], [3.832, 0.351, 12.714], [3.093, 0.313, 11.292], [4.89, 8.663, 6.184], [3.209, 4.571, 18.101], [9.187, 7.793, 11.443], [6.09, 5.812, 9.714], [8.105, 7.353, 10.317], [6.991, 0.029, 10.554], [3.679, 10.112, 8.022], [10.27, 10.38, 7.039], [7.511, 0.2, 9.03], [9.988, 9.17, 8.053], [6.169, 7.696, 6.639], [6.127, 0.39, 8.204], [6.551, 7.347, 9.827], [4.218, 4.584, 11.274], [9.416, 6.224, 5.282], [9.2, 7.764, 5.776], [10.132, 3.221, 9.989], [3.379, 4.797, 9.915], [3.685, 8.295, 13.115], [0.18, 7.958, 10.854], [1.511, 8.425, 10.049], [8.571, 9.499, 8.73], [10.389, 3.931, 8.578], [5.642, 7.992, 11.049], [8.352, 1.584, 8.936], [7.758, 3.787, 10.185], [2.37, 7.109, 9.734], [8.797, 9.334, 11.926], [9.216, 4.729, 5.935], [3.746, 9.859, 6.402], [6.428, 7.874, 8.263], [5.076, 3.48, 5.774], [2.205, 9.547, 5.861], [0.645, 10.102, 5.706], [0.906, 2.618, 6.036], [0.977, 9.071, 8.673], [0.717, 1.18, 5.234], [5.395, 3.606, 10.711], [3.995, 2.358, 6.302], [5.842, 6.102, 6.341], [2.51, 2.918, 5.91], [4.596, 0.791, 8.685], [4.188, 0.9, 10.232], [0.59, 2.769, 7.656], [10.373, 3.712, 5.359], [2.525, 9.384, 10.819], [10.183, 8.895, 5.01], [6.052, 7.528, 13.723], [3.319, 3.719, 12.379], [4.589, 5.907, 12.122], [9.795, 4.656, 22.167], [8.099, 0.63, 20.26], [8.394, 4.692, 18.628], [7.909, 8.299, 19.63], [1.046, 0.521, 22.46], [6.295, 8.429, 23.557], [2.791, 3.183, 23.56], [6.295, 9.903, 22.168], [4.667, 0.46, 20.386], [9.77, 1.826, 19.799], [6.295, 1.931, 21.975], [7.109, 1.379, 16.379], [0.986, 0.827, 20.184], [4.543, 1.886, 23.932], [1.045, 1.891, 23.932], [6.013, 0.206, 18.442], [6.355, 1.701, 19.878], [9.795, 3.185, 23.56], [2.796, 9.906, 22.174], [9.746, 7.465, 19.914], [6.292, 3.182, 23.559], [10.127, 0.501, 13.644], [1.045, 7.139, 23.933], [9.798, 8.434, 23.561], [3.222, 9.801, 14.553], [2.795, 1.933, 21.974], [9.326, 10.013, 15.905], [4.545, 0.519, 22.459], [4.543, 5.768, 22.453], [6.314, 7.031, 19.858], [6.298, 7.18, 21.97], [1.04, 6.325, 20.306], [8.041, 1.886, 23.931], [5.097, 1.366, 16.927], [6.474, 5.551, 18.499], [1.49, 10.365, 18.368], [8.046, 7.136, 23.926], [1.044, 5.773, 22.457], [2.763, 7.11, 19.672], [1.041, 4.333, 23.986], [7.927, 3.038, 19.62], [0.639, 3.186, 12.856], [4.884, 3.108, 15.917], [4.544, 4.328, 23.981], [1.468, 3.715, 17.772], [1.917, 7.065, 17.788], [9.801, 1.936, 21.976], [2.796, 8.432, 23.559], [6.962, 8.337, 16.163], [5.407, 2.785, 18.484], [7.804, 4.142, 16.787], [8.181, 5.886, 20.347], [8.043, 4.329, 23.982], [4.45, 6.146, 20.304], [9.797, 9.906, 22.173], [0.105, 8.904, 18.889], [5.181, 5.986, 16.011], [6.294, 4.653, 22.167], [0.276, 0.842, 15.717], [9.715, 2.639, 15.555], [4.546, 7.134, 23.926], [2.794, 7.183, 21.973], [9.806, 7.185, 21.974], [1.635, 9.887, 16.279], [8.044, 5.768, 22.455], [1.626, 1.893, 17.178], [2.792, 4.656, 22.171], [8.045, 0.518, 22.46], [4.547, 9.576, 23.984], [8.044, 9.578, 23.985], [1.047, 9.582, 23.99], [5.042, 4.546, 17.326], [1.562, 5.223, 13.989], [7.066, 0.306, 13.228], [10.109, 7.182, 15.541], [5.429, 2.074, 13.586], [0.899, 1.435, 12.922], [4.644, 0.535, 15.154], [5.114, 8.421, 19.058], [8.443, 8.74, 14.352], [10.367, 3.653, 19.014], [8.143, 9.793, 17.834], [9.623, 6.369, 18.177], [1.931, 1.108, 14.339], [0.601, 4.93, 16.506], [9.995, 0.864, 18.028], [5.517, 7.592, 15.499], [0.452, 6.667, 16.965], [7.959, 2.755, 15.693], [9.859, 5.042, 14.361], [4.097, 8.526, 15.788], [7.375, 3.277, 14.141], [3.615, 0.289, 17.966], [2.84, 9.145, 19.518]]}, "structure_after_r2SCAN": {"cell_angstrom": [10.5, 10.5, 29.0], "elements": "Si Si Si O O Si O Si O O O O O Si O Si O Si O O O Si O O Si O O O O O Si Si Si O Si Si O Si O O O O Si O Si O O O O O Si Si O O O Si Si O O O Si O O Si O O O O O O O O O O Hf O Hf Hf Hf O O Hf O O O O O O Hf Hf O Hf Hf O O Hf Hf O O Hf Hf Hf O O O Hf O Hf O Hf Hf O O O O O Hf O O Hf O O O O O O O O O O Hf O O O O O Hf O O Hf O O O Hf O O O Pm Ge O O Pm O Pm O O O O Ge Ge Ge Pm O O O O", "tags": "0111111110000101010111011111001000110011111001111100000000010000100101112111222211211221122121221212212121112212111211221111212112112221212222211111111111111111111111", "positions_angstrom": [[6.223, 4.49, 6.379], [6.412, 4.243, 9.515], [8.744, 2.475, 10.214], [1.759, 1.248, 11.344], [9.201, 6.828, 12.781], [2.019, 5.575, 9.905], [0.989, 5.094, 8.801], [4.491, 9.865, 18.999], [1.418, 5.249, 11.364], [4.187, 0.811, 5.728], [7.568, 8.087, 5.83], [6.368, 3.982, 7.907], [7.666, 4.291, 5.631], [4.988, 7.49, 12.456], [9.73, 7.758, 7.311], [1.862, 4.378, 12.66], [4.166, 2.169, 7.923], [7.927, 0.179, 11.91], [9.373, 4.705, 7.566], [8.797, 1.537, 11.522], [3.863, 0.348, 12.681], [3.112, 0.322, 11.273], [4.89, 8.663, 6.184], [3.352, 4.511, 17.919], [9.204, 7.746, 11.462], [6.145, 5.797, 9.715], [8.143, 7.33, 10.306], [7.017, 0.004, 10.562], [3.679, 10.112, 8.022], [10.27, 10.38, 7.039], [7.511, 0.198, 9.033], [9.988, 9.17, 8.053], [6.169, 7.696, 6.639], [6.127, 0.39, 8.204], [6.586, 7.335, 9.815], [4.262, 4.597, 11.244], [9.416, 6.224, 5.282], [9.2, 7.764, 5.776], [10.146, 3.214, 9.987], [3.444, 4.827, 9.871], [3.742, 8.279, 13.086], [0.19, 7.971, 10.87], [1.515, 8.429, 10.05], [8.571, 9.499, 8.73], [10.389, 3.931, 8.578], [5.67, 7.994, 11.012], [8.353, 1.58, 8.921], [7.782, 3.76, 10.189], [2.37, 7.12, 9.703], [8.76, 9.258, 12.004], [9.216, 4.729, 5.935], [3.746, 9.859, 6.402], [6.428, 7.874, 8.263], [5.076, 3.48, 5.774], [2.205, 9.547, 5.861], [0.645, 10.102, 5.706], [0.906, 2.618, 6.036], [0.977, 9.071, 8.673], [0.717, 1.18, 5.234], [5.419, 3.59, 10.695], [3.995, 2.358, 6.302], [5.842, 6.102, 6.341], [2.51, 2.918, 5.91], [4.596, 0.791, 8.685], [4.216, 0.906, 10.227], [0.59, 2.769, 7.656], [10.373, 3.712, 5.359], [2.526, 9.394, 10.814], [10.183, 8.895, 5.01], [6.143, 7.559, 13.666], [3.363, 3.725, 12.342], [4.657, 5.904, 12.103], [9.901, 4.634, 22.019], [8.208, 0.58, 20.097], [8.486, 4.644, 18.496], [7.995, 8.242, 19.401], [1.152, 0.5, 22.312], [6.401, 8.408, 23.409], [2.897, 3.161, 23.412], [6.401, 9.882, 22.02], [4.76, 0.425, 20.244], [9.864, 1.8, 19.659], [6.4, 1.909, 21.827], [7.268, 1.324, 16.346], [1.078, 0.801, 20.042], [4.649, 1.865, 23.784], [1.15, 1.87, 23.785], [6.12, 0.113, 18.321], [6.464, 1.645, 19.739], [9.9, 3.163, 23.412], [2.902, 9.884, 22.026], [9.841, 7.433, 19.758], [6.397, 3.16, 23.411], [10.208, 0.484, 13.562], [1.151, 7.118, 23.785], [9.904, 8.412, 23.414], [3.274, 9.781, 14.522], [2.901, 1.912, 21.826], [9.421, 9.921, 15.805], [4.65, 0.498, 22.311], [4.648, 5.746, 22.305], [6.411, 6.986, 19.706], [6.404, 7.158, 21.822], [1.153, 6.31, 20.162], [8.146, 1.865, 23.783], [5.235, 1.305, 16.818], [6.576, 5.505, 18.362], [1.584, 10.336, 18.246], [8.151, 7.115, 23.778], [1.15, 5.751, 22.309], [2.888, 7.089, 19.544], [1.146, 4.312, 23.838], [8.021, 2.998, 19.496], [0.681, 3.225, 12.833], [5.047, 3.038, 15.757], [4.649, 4.306, 23.833], [1.583, 3.684, 17.67], [2.013, 7.017, 17.658], [9.906, 1.914, 21.828], [2.901, 8.41, 23.412], [7.076, 8.321, 16.103], [5.524, 2.734, 18.348], [7.881, 4.101, 16.652], [8.279, 5.857, 20.203], [8.149, 4.307, 23.834], [4.553, 6.089, 20.167], [9.903, 9.884, 22.025], [0.168, 8.88, 18.725], [5.29, 5.981, 15.9], [6.4, 4.632, 22.02], [0.31, 0.81, 15.63], [9.787, 2.636, 15.402], [4.652, 7.113, 23.778], [2.899, 7.161, 21.825], [9.911, 7.164, 21.826], [1.718, 9.861, 16.143], [8.149, 5.746, 22.307], [1.695, 1.865, 17.094], [2.897, 4.634, 22.023], [8.15, 0.496, 22.312], [4.653, 9.555, 23.836], [8.149, 9.556, 23.837], [1.153, 9.56, 23.842], [5.185, 4.485, 17.16], [1.637, 5.277, 13.928], [7.065, 0.32, 13.226], [10.141, 7.084, 15.431], [5.452, 2.024, 13.544], [0.962, 1.47, 12.884], [4.73, 0.508, 15.062], [5.144, 8.355, 18.955], [8.536, 8.594, 14.344], [10.459, 3.615, 18.886], [8.257, 9.804, 17.728], [9.734, 6.305, 18.052], [2.001, 1.161, 14.296], [0.688, 4.858, 16.384], [10.062, 0.841, 17.88], [5.615, 7.602, 15.438], [0.551, 6.604, 16.837], [8.028, 2.707, 15.556], [9.976, 4.98, 14.319], [4.207, 8.538, 15.755], [7.402, 3.192, 14.019], [3.72, 0.257, 17.83], [2.912, 9.131, 19.39]]}, "notes_on_the_results": {"known_limit": "Where our DFT code holds a lanthanide's 4f shell in the core, it uses pslibrary's PAW files with an added f projector. That projector was set by agreement with VASP, so a repeat in VASP isn't wholly independent. "}, "run_times": ["melt and quench of 2 cells with the learned potential PET-MAD, 64 runs (166 atoms): 2,229 to 7,440 s each on 4 vCPUs (AMD EPYC, Intel Xeon).", "r²SCAN relaxation in our DFT code, 127 runs (166 atoms): 146 to 2,264 s each on 16 vCPUs (AMD EPYC, Intel Xeon).", "HSE06 single point in our DFT code, 4 runs (166 atoms): 524 to 1,050 s each on 16 vCPUs (AMD EPYC, Intel Xeon)."]}